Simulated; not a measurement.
{"formula": "SrLa5Zn4", "space_group": "P4/mmm", "property": "a calculation that gave no result", "of": {"calculation": "magnetocrystalline anisotropy", "settings": {"functional": "r2SCAN", "self-consistent": false}}, "method": {"name": "magnetocrystalline anisotropy, for the crystal as relaxed in r²SCAN", "program": "dft"}, "notes": ["The remaining notes are on the crystal's structure and ground state.", "r²SCAN can give a metal moments that are too large, or that the real one lacks, and can choose the wrong order."], "structure": {"cell": {"a": 3.807, "c": 21.016}, "sites": [["Sr", "1a", 0, 0, 0], ["La", "1d", 0.5, 0.5, 0.5], ["La", "2h", 0.5, 0.5, 0.156], ["La", "2h", 0.5, 0.5, 0.3238], ["Zn", "2g", 0, 0, 0.2367], ["Zn", "2g", 0, 0, 0.4112]], "relaxed_in": "r²SCAN", "starting_structure": "a calculated one from the Alexandria database"}, "ground_state": {"method": "r²SCAN", "program": "dft", "energy_above_hull_meV_per_atom": 30, "magnetic_order": "ferrimagnetic"}, "notes_on_the_results": {"notes": ["The anisotropy is not settled, since the spins' response to spin–orbit coupling could not be solved."]}, "run_times": {"this_calculation": ["r²SCAN single point with force-theorem magnetic anisotropy, stopped by an error (10 atoms, 162 k-points, spin-polarised): 7.2 min on 16 vCPUs (AMD EPYC)."]}}